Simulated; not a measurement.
{"what": "The passage of one Y atom through monolayer 1H-MoS₂ with one Mo vacancy.", "series": ["Metals through monolayer 1H-MoS₂ with one Mo vacancy (the metal changes)", "Y through openings in monolayer 1H-MoS₂ (the opening changes)", "Y through sheets with one metal vacancy (the sheet changes)"], "method": "Plane-wave PAW DFT in our DFT code, with a smooth cutoff about 450 eV, Gaussian smearing of 0.01 eV, a dipole correction and a search for lower electronic states at each minimum and top. Structures, and every value that names no other method, are from r²SCAN+rVV10 on Γ alone, at its own lattice constant. The values of HSE06+rVV10, rev-vdW-DF2, RPBE are single points at those structures, and not their own minima or saddles. HSE06's rVV10 has our DFT code's own fitted damping. RPBE has no dispersion. Each value under energies includes the change that r²SCAN+rVV10 gave on a Γ-centred 3×3 k-mesh. The periodic cell is neutral, with one guest, and the sheet free-standing, with no substrate, metal film or field. Energies are static, with no zero-point or thermal terms, and with collinear spin and no spin–orbit coupling.", "search": "The learned potential PET-MAD-S 1.6 proposed the structures: it dropped the atom on up to ten spots of each face (or of one, where they're alike) and put it at 16 random places in the sheet, all within 2.4 Å of the defect's middle. The minima and tops given here were then relaxed in r²SCAN+rVV10, with every atom free and the cell fixed, the tops by a climbing elastic band. The atom was also dropped into the widest channel in r²SCAN+rVV10 itself. The path is the lowest over all those hops, which may be joined through copies by symmetry. Hops that looked far lower than the highest weren't climbed. No path was tried on which the atom stays behind in place of one of the sheet's, so a lower route may exist.", "lab_check": "The barriers are unchecked, as we found no measured one for a metal's passage through a known opening. Against related measurements, mostly on supported sheets or bulk crystals, r²SCAN+rVV10 missed two of our marks. Taking a top under the free atom's energy plus 0.3 eV as passable, it gave 4 of 5 reported outcomes (3 of them inferred with DFT's help), but not the only one that was blocked, Au at bilayer silica. For K on graphene it gave a binding 46% (0.46 eV) stronger, and a height just over 7% lower, than those on graphite, against marks of 25% and 7%. It met our marks on 6 bond lengths in graphene's holes (1.2% off on average; 4 are EXAFS fits of N-doped carbon powders) and on adatoms' sites and magnetism (5 of 6 right, but not Co's site).", "known_errors": "The search can miss a lower path or minimum. A second one, with other random starts and twice the effort, moved 5 of 58 random cases' barriers by over 0.1 eV: one down by 0.4 eV (53%), and four up by 8 to 14%. Another learned potential led DFT to a barrier over 0.1 eV lower in 2 of 27 (by 4 to 5%), and to such a deeper minimum in 1 of 28 (by 7% of its binding). Cells about twice as large moved 10 barriers by 0.05 eV on average (1.5% of their mean, but 45% of the smallest), and their binding energies by up to 7%, though the cases that depend most on the k-mesh weren't among them. In 4 cases VASP, on the same structures, differed by up to 0.02 eV in the barrier (at most 8%) and up to 0.13 eV in the binding energy (29% of that one).", "definitions": "A minimum counts if the guest has pulled none of the sheet's atoms from its place and lies within 3.2 Å of the defect's axis, or else only where no other was found. A landing is the lowest such one that an atom dropped from that side relaxed into, which can lie within the sheet, or at which the proposed paths stopped at over 2.1 Å from the middle on that side, if the way from there has the same top. A barrier is the path's top over that landing, so it leaves out the energy to get away again afterwards. The binding energy is the free atom's and the empty sheet's, less that of the deepest minimum that counts, which needn't lie on the path. A height is over the sheet's middle plane, as that lies about the atom. The solid metal is hcp Y.", "empty_sheet": {"cell": "Mo26S54", "unstrained_lattice_constant_A": 3.172, "faces_are_alike": true, "widest_straight_channel_radius_to_the_nuclei_A": 1.92, "cell_moment_muB": {"r²SCAN+rVV10": 0.0, "HSE06+rVV10": 0.0, "rev-vdW-DF2": 0.0, "RPBE": 0.0}, "highest_filled_and_lowest_empty_level_from_the_upper_vacuum_eV": {"r²SCAN+rVV10": [-5.96, -5.46], "HSE06+rVV10": [-6.27, -5.38]}, "about": "This is the lowest form that was found from starts near the plain cut. One whose atoms have hopped to other sites could be lower.", "largest_move_as_the_opening_relaxed_A": 0.09}, "free_atom_moment_muB": {"r²SCAN+rVV10": 1.0, "HSE06+rVV10": 1.0, "rev-vdW-DF2": 1.0, "RPBE": 1.0}, "outcome": "A trap lies on the path, out of which the atom has to climb about 3.5 eV in r²SCAN+rVV10, more than the barrier from above. A negative barrier means that those single points put the top's structure under the landing's, so that they show no barrier at that structure. In r²SCAN+rVV10 the opening holds the atom 8.3 eV more tightly than the perfect sheet does, so getting away costs more than passing.", "energies": {"barrier_from_above_eV": {"r²SCAN+rVV10": 0.11, "HSE06+rVV10": -0.06, "rev-vdW-DF2": 0.14, "RPBE": 0.14}, "binding_energy_eV": {"r²SCAN+rVV10": 10.91, "HSE06+rVV10": 11.78, "rev-vdW-DF2": 10.27, "RPBE": 9.29}, "top_over_the_free_atom_eV": {"r²SCAN+rVV10": -7.43, "HSE06+rVV10": -8.04, "rev-vdW-DF2": -6.81, "RPBE": -6.11}, "top_over_the_deepest_minimum_eV": {"r²SCAN+rVV10": 3.47, "HSE06+rVV10": 3.74, "rev-vdW-DF2": 3.46, "RPBE": 3.18}, "deepest_minimum_over_the_solid_metal_eV": {"r²SCAN+rVV10": -6.57}, "top_over_the_solid_metal_eV": {"r²SCAN+rVV10": -3.1}, "deepest_minimum_over_an_adatom_on_the_perfect_sheet_eV": {"r²SCAN+rVV10": -8.27, "HSE06+rVV10": -9.19, "rev-vdW-DF2": -7.74, "RPBE": -7.5}, "top_over_an_adatom_on_the_perfect_sheet_eV": {"r²SCAN+rVV10": -4.79, "HSE06+rVV10": -5.45, "rev-vdW-DF2": -4.28, "RPBE": -4.31}}, "agreement": {"barrier_from_above": "The 4 functionals span 0.20 eV (182% of r²SCAN+rVV10's value), and differ in sign.", "binding_energy": "The 4 functionals span 2.49 eV (23% of r²SCAN+rVV10's value), and agree on the sign.", "top_over_the_free_atom": "The 4 functionals span 1.93 eV (26% of r²SCAN+rVV10's value), and agree on the sign."}, "landing_from_above": {"height_A": 2.8, "nearest_neighbours_A": {"S": [2.46, 2.46, 2.46]}, "guest_hirshfeld_moment_muB": 0.04, "guest_bader_charge_e": 1.88, "largest_move_of_a_sheet_atom_A": 0.35, "cell_moment_muB": {"r²SCAN+rVV10": 3.0, "HSE06+rVV10": 3.0, "rev-vdW-DF2": 1.0, "RPBE": 3.0}, "highest_filled_and_lowest_empty_level_from_the_upper_vacuum_eV": {"r²SCAN+rVV10": [-4.66, -4.29], "HSE06+rVV10": [-4.97, -4.13]}}, "deepest_minimum": {"height_A": -0.0, "nearest_neighbours_A": {"S": [2.62, 2.62, 2.62, 2.62, 2.62, 2.62], "Mo": [3.29, 3.29, 3.29, 3.29, 3.3, 3.3]}, "guest_hirshfeld_moment_muB": 0.07, "guest_bader_charge_e": 1.8, "largest_move_of_a_sheet_atom_A": 0.17, "cell_moment_muB": {"r²SCAN+rVV10": 1.0, "HSE06+rVV10": 1.0, "rev-vdW-DF2": 1.0, "RPBE": 1.0}, "highest_filled_and_lowest_empty_level_from_the_upper_vacuum_eV": {"r²SCAN+rVV10": [-6.04, -5.71], "HSE06+rVV10": [-6.33, -5.55]}}, "top_of_the_path": {"height_A": 2.24, "nearest_neighbours_A": {"S": [2.46, 2.46, 2.46]}, "guest_hirshfeld_moment_muB": 0.05, "guest_bader_charge_e": 1.93, "largest_move_of_a_sheet_atom_A": 0.58, "cell_moment_muB": {"r²SCAN+rVV10": 3.0, "HSE06+rVV10": 3.0, "rev-vdW-DF2": 1.0, "RPBE": 3.0}, "highest_filled_and_lowest_empty_level_from_the_upper_vacuum_eV": {"r²SCAN+rVV10": [-4.94, -4.56], "HSE06+rVV10": [-5.25, -4.42]}, "energy_of_bending_the_sheet_alone_eV": 1.36}, "path": {"about": "From above to below, in r²SCAN+rVV10, without the finer mesh. Energies count from the landing from above, and the images' include the smearing's entropy.", "steps": [{"minimum_eV": 0.0, "height_A": 2.8, "nearest_neighbours_A": {"S": [2.46, 2.46, 2.46]}}, {"hop": "climbed", "top_eV": 0.11, "images_height_A": [2.8, 2.24, 1.35, 0.6, 0.26, -0.0], "images_eV": [0.0, 0.11, -0.99, -2.74, -3.22, -3.36], "images_cell_moment_muB": [3.0, 3.0, 3.0, 1.0, 1.0, 1.0]}, {"minimum_eV": -3.36, "height_A": -0.0, "nearest_neighbours_A": {"S": [2.62, 2.62, 2.62, 2.62, 2.62, 2.62], "Mo": [3.29, 3.29, 3.29, 3.29, 3.3, 3.3]}}, {"hop": "a copy of another by symmetry", "top_eV": 0.11, "images_height_A": [0.0, -0.26, -0.6, -1.35, -2.24, -2.8], "images_eV": [-3.36, -3.22, -2.74, -0.99, 0.11, 0.0], "images_cell_moment_muB": [1.0, 1.0, 1.0, 3.0, 3.0, 3.0]}, {"minimum_eV": 0.0, "height_A": -2.8, "nearest_neighbours_A": {"S": [2.46, 2.46, 2.46]}}], "crosses_this_far_from_the_axis_A": 0.0}, "structures": {"about": "Cartesian positions in Å, from r²SCAN+rVV10, of the guest and of 24 of the sheet's atoms about its way.", "cell": [[14.276, 8.242, 0.0], [-14.276, 8.242, 0.0], [0.0, 0.0, 17.0]], "empty": ["Mo 3.17 -0.05 0.00", "S -3.13 1.81 1.54", "S -3.13 1.81 -1.54", "S 1.66 -0.96 1.57", "S 1.66 -0.96 -1.57", "Mo -1.54 2.77 0.00", "S 0.00 1.92 1.57", "S 0.00 1.92 -1.57", "Mo 1.54 2.77 0.00", "S 3.13 1.81 1.55", "S 3.13 1.81 -1.55", "S 1.59 4.61 1.55", "S 1.59 4.61 -1.55", "Mo -1.63 -2.72 0.00", "S 0.00 -3.61 1.55", "S 0.00 -3.61 -1.55", "Mo 1.63 -2.72 0.00", "S 3.20 -3.68 -1.55", "S -3.20 -3.68 1.55", "S -3.20 -3.68 -1.55", "S -4.79 -0.93 1.55", "Mo -3.17 -0.05 0.00", "S -1.66 -0.96 1.57", "S -1.66 -0.96 -1.57"], "landing_from_above": ["Y 0.00 0.00 2.96", "Mo 3.23 -0.03 0.06", "S -3.20 1.85 1.58", "S -3.12 1.80 -1.51", "S 1.89 -1.09 1.80", "S 1.54 -0.89 -1.32", "Mo -1.60 2.81 0.06", "S 0.00 2.18 1.80", "S 0.00 1.78 -1.32", "Mo 1.60 2.81 0.06", "S 3.20 1.85 1.58", "S 3.12 1.80 -1.51", "S 1.61 4.68 1.56", "S 1.58 4.57 -1.56", "Mo -1.64 -2.79 0.06", "S 0.00 -3.69 1.58", "S 0.00 -3.61 -1.51", "Mo 1.64 -2.79 0.06", "S 3.17 -3.66 -1.56", "S -3.25 -3.74 1.56", "S -3.17 -3.66 -1.56", "S -4.86 -0.94 1.56", "Mo -3.23 -0.03 0.06", "S -1.89 -1.09 1.80", "S -1.54 -0.89 -1.32"], "deepest_minimum": ["Y -0.01 -0.01 0.00", "Mo 3.29 -0.05 0.00", "S -3.15 1.81 1.53", "S -3.15 1.81 -1.53", "S 1.79 -1.03 1.60", "S 1.79 -1.03 -1.60", "Mo -1.59 2.88 0.00", "S 0.00 2.07 1.60", "S 0.00 2.07 -1.60", "Mo 1.60 2.87 0.00", "S 3.16 1.82 1.54", "S 3.16 1.82 -1.54", "S 1.61 4.67 1.56", "S 1.61 4.67 -1.56", "Mo -1.71 -2.83 0.00", "S -0.01 -3.63 1.53", "S -0.01 -3.63 -1.53", "Mo 1.70 -2.82 0.00", "S 3.25 -3.72 -1.57", "S -3.25 -3.73 1.57", "S -3.26 -3.73 -1.57", "S -4.86 -0.95 1.57", "Mo -3.31 -0.06 0.00", "S -1.81 -1.04 1.60", "S -1.81 -1.04 -1.60"], "top_of_the_path": ["Y 0.00 0.00 2.48", "Mo 3.27 -0.04 0.11", "S -3.21 1.85 1.61", "S -3.10 1.79 -1.47", "S 2.07 -1.19 1.91", "S 1.53 -0.89 -1.23", "Mo -1.60 2.85 0.11", "S 0.00 2.39 1.91", "S 0.00 1.77 -1.23", "Mo 1.60 2.85 0.11", "S 3.21 1.85 1.61", "S 3.10 1.79 -1.47", "S 1.63 4.75 1.56", "S 1.58 4.56 -1.55", "Mo -1.67 -2.81 0.11", "S 0.00 -3.71 1.61", "S 0.00 -3.58 -1.47", "Mo 1.67 -2.81 0.11", "S 3.16 -3.65 -1.55", "S -3.30 -3.79 1.56", "S -3.16 -3.65 -1.55", "S -4.93 -0.96 1.56", "Mo -3.27 -0.04 0.11", "S -2.07 -1.19 1.91", "S -1.53 -0.89 -1.23"]}, "run_times": ["relaxation with r²SCAN+rVV10 in our DFT code (3 atoms): 6 s on 8 vCPUs (AMD EPYC).", "starting structures, relaxed by the learned potential PET-MAD-S 1.6 (80 atoms): 63 s on 4 vCPUs (AMD EPYC).", "r²SCAN+rVV10 relaxations in our DFT code, with searches for lower electronic states, 25 runs (80 to 81 atoms): 99 to 1,365 s each on 16 vCPUs (AMD EPYC).", "a search for resting places and paths, by the learned potential PET-MAD-S 1.6 (81 atoms): 433 s on 8 vCPUs (AMD EPYC).", "r²SCAN+rVV10 climbing elastic band in our DFT code, with a search for lower electronic states at its top (81 atoms): 1,238 s on 16 vCPUs (AMD EPYC).", "single points in our DFT code, with searches for lower electronic states, by r²SCAN+rVV10, rev-vdW-DF2, RPBE, 5 runs (1 to 81 atoms): 77 to 2,300 s each on 16 vCPUs (AMD EPYC).", "HSE06+rVV10 single point in our DFT code, started from r²SCAN+rVV10's, with searches for lower electronic states, 5 runs (1 to 81 atoms): 18 to 88 s each on one H200.", "single points in our DFT code, with searches for lower electronic states, by r²SCAN+rVV10 (80 atoms): 125 s on 16 vCPUs (AMD EPYC).", "r²SCAN+rVV10 relaxation of the solid metal in our DFT code (2 atoms): 39 s on 8 vCPUs (AMD EPYC)."]}